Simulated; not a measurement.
{"formula": "AuAlBi", "space_group": "P4/nmm", "property": "optical response and colour of a metal", "method": {"name": "r²SCAN", "program": "dft", "known_error": "In our tests on 21 metals, its reflectance near 633 nm missed the measured one by 4 percentage points in the median, but by 19 to 28 in copper, TiN and AuAl₂, and in an earlier test by 38 in VN."}, "notes": ["The spectrum is that of independent particles, without local fields or spin–orbit coupling. The free electrons' damping isn't calculated, but taken as 0.1 eV. The transitions between bands are smeared by 0.1 eV, and their lifetimes, which would smooth peaks and dips, are left out.", "A reflectance is a flat surface's at normal incidence, and the colour is that of its mirror reflection in daylight. They and ε are means over polarisations. The film is free-standing and has that mean ε, and the sunlight is AM1.5G. The sphere is far smaller than the wavelength, and a value for a range is a mean over photon energy. The dip is the lowest clear local minimum from 390 to 750 nm, and its place is only rough.", "r²SCAN puts the filled d bands of Au too high, so any transitions from them begin too low, in a true metal by some tenths of an eV.", "The lowest plasmon is taken as the first energy at which ε₁ rises through zero with an ε₂ under 2, or under 5 if that zero is sharp. The strongest peak of energy loss can lie far higher. Over 8 eV ε₁ often grazes zero, so the plasmon can be many eV wide, and another zero could have counted. Its energy hasn't been tested against measurement."], "values": {"unscreened_plasma_energy_of_free_electrons_eV": 7.05, "least_unscreened_plasma_energy_over_polarisations_eV": 6.29, "polarisation_of_plasmon_and_onset": "across c", "lowest_plasmon_eV": 11.47, "interband_onset_eV": null, "reflectance_percent": {"450 nm": 71, "550 nm": 66, "633 nm": 71, "650 nm": 71}, "permittivity_at_633_nm": {"ε1": -15, "ε2": 26}, "dip_in_reflectance": {"wavelength_nm": 520, "reflectance_percent": 65}, "interband_ε2": {"0.5 eV": 74, "0.75 eV": 56, "1 eV": 47, "1.25 eV": 37, "1.5 eV": 28, "2 eV": 24, "3 eV": 15, "5 eV": 3.7}, "plasmonic_quality_−ε1/ε2_at_633_nm": 0.58, "colour_CIELAB": {"L*": 85, "a*": 4, "b*": -2, "C*": 5}, "sunlight_absorbed_by_an_opaque_piece_percent": 26, "daylight_through_a_10_nm_film_percent": 16, "width_of_hyperbolic_range_eV": 0.0, "absorption_of_a_small_sphere_in_water_um2_per_um3": {"400 to 700 nm": 9.9, "700 to 1350 nm": 3.1}, "mean_interband_ε2_from_800_to_2500_nm": 47}, "structure": {"origin_choice": 2, "cell": {"a": 4.239, "c": 7.341}, "sites": [["Au", "2c", 0.25, 0.25, 0.2034], ["Al", "2a", 0.75, 0.25, 0], ["Bi", "2c", 0.25, 0.25, 0.6174]], "relaxed_in": "r²SCAN", "starting_structure": "a calculated one from the Alexandria database"}, "ground_state": {"method": "r²SCAN", "program": "dft", "energy_above_hull_meV_per_atom": 126, "magnetic_order": "none"}, "notes_on_the_results": {"notes": ["The free electrons' plasma energy is 7.05 eV (7.4 across c and 6.3 along c). The plasmon is given for light polarised across c, where the crystal conducts best. With the transitions between bands, the lowest plasmon lies at 11.47 eV, where that polarisation's ε₁ rises through zero and ε₂, with the free electrons' part, is 1.2.", "For light polarised across c, the ε₂ of the transitions between bands is already over 1 at 0.3 eV, the lowest energy that is looked at, so no onset is given. A clear window, in which it stays under 1 just above the plasmon, is looked for only where the plasmon lies under 5 eV.", "At 633 nm, depending on the polarisation, it reflects 73% across c and 67% along c, a contrast of 6 points.", "The absorption of a small sphere of it in water has no strong, clear peak between 0.5 and 5 eV, but rises to 123 μm² per μm³ by 5 eV. The sphere's plasmon needs ε₁ near −3.5 and a small ε₂.", "From 1.59 eV to 1.77 eV, ε₁ is negative for one polarisation and positive for another. But to count as hyperbolic it has to be larger in size than ε₂ in both, and no such range is 0.05 eV wide. Within that stretch it comes nearest at 1.68 eV, where ε is −21 + 28i across c and 5.4 + 32i along c."]}, "run_times": {"this_property": ["r²SCAN single point with independent-particle optics (6 atoms, 432 k-points, 78 bands, k·p interpolation between the k-points): 50 s on 4 vCPUs (AMD EPYC)."]}}